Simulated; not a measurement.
{"formula": "Ba5H(BO3)3", "space_group": "C222_1", "property": "electric field gradients and quadrupole couplings", "method": {"name": "r²SCAN", "program": "dft", "known_error": "In our tests on 74 crystals, 83 quadrupole couplings of various elements lay typically 10% from the measured ones, and within 25% four times in five, though small ones can be far off."}, "notes": ["The gradients are for atoms at rest. Vzz is the tensor's principal value of largest size. A coupling is the size of eQVzz/h, for the isotope's tabulated quadrupole moment Q (Stone, IAEA, INDC(NDS)-0833, 2021). A site's number counts its element's sites in the structure's order.", "Our tests had no ²H. Where water or a CH₃, NH₃ or NH₄ group turns, a measured coupling is an average, and can be far smaller.", "The remaining notes are on the crystal's structure and ground state.", "The gap in r²SCAN is typically 20 to 30% too narrow, by our tests."], "caution": "Some of these results are doubtful; see the notes after them.", "structure": {"cell": {"a": 10.403, "b": 14.939, "c": 7.676}, "sites": [["Ba", "4a", 0.233, 0, 0], ["Ba", "4b", 0, 0.3645, 0.25], ["Ba", "4b", 0, 0.6432, 0.25], ["Ba", "8c", 0.1263, 0.125, 0.5411], ["H", "4b", 0, 0.0368, 0.25], ["B", "4a", 0.6322, 0, 0], ["B", "8c", 0.1989, 0.2112, 0.966], ["O", "4a", 0.4985, 0, 0], ["O", "8c", 0.1217, 0.1506, 0.8796], ["O", "8c", 0.1497, 0.2937, 0.0129], ["O", "8c", 0.174, 0.3101, 0.5041], ["O", "8c", 0.1976, 0.4968, 0.8438]], "relaxed_in": "r²SCAN", "starting_structure": "a guess, made by putting other elements into another crystal's structure, and relaxing or resizing it with learned potentials"}, "values": {"sites": {"Ba1": {"Vzz_1e21_V_per_m2": -12.7, "asymmetry": 0.07, "isotope": "137Ba", "quadrupole_coupling_size_MHz": 72.7, "highest_NQR_line_MHz": 36.4}, "Ba2": {"Vzz_1e21_V_per_m2": -12.1, "asymmetry": 0.55, "isotope": "137Ba", "quadrupole_coupling_size_MHz": 68.9, "highest_NQR_line_MHz": 36.2}, "Ba3": {"Vzz_1e21_V_per_m2": 10.1, "asymmetry": 0.91, "isotope": "137Ba", "quadrupole_coupling_size_MHz": 57.4, "highest_NQR_line_MHz": 32.4}, "Ba4": {"Vzz_1e21_V_per_m2": -13.6, "asymmetry": 0.74, "isotope": "137Ba", "quadrupole_coupling_size_MHz": 77.7, "highest_NQR_line_MHz": 42.2}, "H": {"Vzz_1e21_V_per_m2": 0.074, "asymmetry": 0.03, "isotope": "2H", "quadrupole_coupling_size_MHz": 0.0051, "highest_NQR_line_MHz": 0.0039}, "B1": {"Vzz_1e21_V_per_m2": 2.57, "asymmetry": 0.09, "Vzz_axis": "along b", "isotope": "11B", "quadrupole_coupling_size_MHz": 2.52, "highest_NQR_line_MHz": 1.26}, "B2": {"Vzz_1e21_V_per_m2": 2.64, "asymmetry": 0.02, "Vzz_axis": "at 90° to its shortest bond (to O)", "isotope": "11B", "quadrupole_coupling_size_MHz": 2.59, "highest_NQR_line_MHz": 1.3}, "O1": {"Vzz_1e21_V_per_m2": -6.19, "asymmetry": 0.54, "isotope": "17O", "quadrupole_coupling_size_MHz": 3.83, "highest_NQR_line_MHz": 1.09}, "O2": {"Vzz_1e21_V_per_m2": -5.72, "asymmetry": 0.59, "isotope": "17O", "quadrupole_coupling_size_MHz": 3.54, "highest_NQR_line_MHz": 1.0}, "O3": {"Vzz_1e21_V_per_m2": -5.85, "asymmetry": 0.61, "isotope": "17O", "quadrupole_coupling_size_MHz": 3.62, "highest_NQR_line_MHz": 1.02}, "O4": {"Vzz_1e21_V_per_m2": -5.4, "asymmetry": 0.63, "isotope": "17O", "quadrupole_coupling_size_MHz": 3.34, "highest_NQR_line_MHz": 0.94}, "O5": {"Vzz_1e21_V_per_m2": -5.8, "asymmetry": 0.43, "isotope": "17O", "quadrupole_coupling_size_MHz": 3.59, "highest_NQR_line_MHz": 1.04}}}, "ground_state": {"method": "r²SCAN", "program": "dft", "energy_above_hull_meV_per_atom": 0, "magnetic_order": "none"}, "notes_on_the_results": {"notes": ["By Löwdin's projections, B1's p orbital along the axis of Vzz holds 0.58 electrons, and the two across it 0.66 each on average; B2's p orbital along the axis of Vzz holds 0.56 electrons, and the two across it 0.65 each on average. These counts move charge from anions to cations, so they compare only between sites with like neighbours, and to about 0.03 electron. In our tests an imbalance of under 0.2 electron followed the gradient poorly.", "Where the asymmetry is near 1, Vzz's sign and axis say little."]}, "run_times": {"this_property": ["r²SCAN single point with electric field gradients (36 atoms, 72 k-points): 17 s on 16 vCPUs (Intel Xeon).", "r²SCAN single point (36 atoms, 72 k-points): 35 s on 16 vCPUs (Intel Xeon).", "Together these used 14 vCPU-minutes."]}}